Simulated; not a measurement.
{"formula": "CdZnGe2P4", "space_group": "I-4", "property": "electric field gradients and quadrupole couplings", "method": {"name": "r²SCAN", "program": "dft", "known_error": "In our tests on 74 crystals, 83 quadrupole couplings of various elements lay typically 10% from the measured ones, and within 25% four times in five, though small ones can be far off."}, "notes": ["The gradients are for atoms at rest. Vzz is the tensor's principal value of largest size. A coupling is the size of eQVzz/h, for the isotope's tabulated quadrupole moment Q (Stone, IAEA, INDC(NDS)-0833, 2021). A site's number counts its element's sites in the structure's order.", "The remaining notes are on the crystal's structure and ground state.", "The gap in r²SCAN is typically 20 to 30% too narrow, by our tests."], "caution": "Some of these results are doubtful; see the notes after them.", "values": {"sites": {"Cd": {"Vzz_1e21_V_per_m2": 2.25, "asymmetry": 0.0}, "Zn": {"Vzz_1e21_V_per_m2": 2.0, "asymmetry": 0.0, "Vzz_axis": "along c", "isotope": "67Zn", "quadrupole_coupling_size_MHz": 5.91, "highest_NQR_line_MHz": 1.77}, "Ge1": {"Vzz_1e21_V_per_m2": -0.85, "asymmetry": 0.0, "isotope": "73Ge", "quadrupole_coupling_size_MHz": 4.05, "highest_NQR_line_MHz": 0.675}, "Ge2": {"Vzz_1e21_V_per_m2": 1.0, "asymmetry": 0.0, "isotope": "73Ge", "quadrupole_coupling_size_MHz": 4.76, "highest_NQR_line_MHz": 0.793}, "P": {"Vzz_1e21_V_per_m2": -7.32, "asymmetry": 0.81}}}, "structure": {"cell": {"a": 5.594, "c": 10.818}, "sites": [["Cd", "2a", 0, 0, 0], ["Zn", "2c", 0, 0.5, 0.25], ["Ge", "2b", 0, 0, 0.5], ["Ge", "2d", 0, 0.5, 0.75], ["P", "8g", 0.2311, 0.2379, 0.6302]], "relaxed_in": "r²SCAN", "starting_structure": "a calculated one from the Open Quantum Materials Database"}, "ground_state": {"method": "r²SCAN", "program": "dft", "energy_above_hull_meV_per_atom": 12, "magnetic_order": "none"}, "notes_on_the_results": {"notes": ["Where the asymmetry is near 1, Vzz's sign and axis say little."]}, "run_times": {"this_property": ["r²SCAN single point with electric field gradients (8 atoms, 245 k-points): 10 s on 4 vCPUs (AMD EPYC)."]}}